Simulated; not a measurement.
{"formula": "RbSn2Br5", "space_group": "I4/mcm", "property": "electric field gradients and quadrupole couplings", "method": {"name": "r²SCAN+rVV10", "program": "dft", "known_error": "In our tests on 74 crystals, 83 quadrupole couplings of various elements lay typically 10% from the measured ones, and within 25% four times in five, though small ones can be far off."}, "notes": ["The gradients are for atoms at rest. Vzz is the tensor's principal value of largest size. A coupling is the size of eQVzz/h, for the isotope's tabulated quadrupole moment Q (Stone, IAEA, INDC(NDS)-0833, 2021). A site's number counts its element's sites in the structure's order.", "Spin–orbit coupling is left out, which can move the gradients at and beside Sn. In our tests it moved some heavy elements' by next to nothing, and Bi's in Bi₂Se₃ by over half.", "The remaining notes are on the crystal's structure and ground state.", "The gap of a halide in r²SCAN+rVV10 is typically 25 to 35% too narrow, by our tests."], "structure": {"cell": {"a": 8.355, "c": 14.604}, "sites": [["Rb", "4a", 0, 0, 0.25], ["Sn", "8h", 0.1777, 0.6777, 0], ["Br", "4c", 0, 0, 0], ["Br", "16l", 0.1605, 0.6605, 0.364]], "relaxed_in": "r²SCAN+rVV10", "starting_structure": "a calculated one from the Materials Project"}, "values": {"sites": {"Rb": {"Vzz_1e21_V_per_m2": 0.77, "asymmetry": 0.0, "isotope": "87Rb", "quadrupole_coupling_size_MHz": 2.47, "highest_NQR_line_MHz": 1.24}, "Sn": {"Vzz_1e21_V_per_m2": 12.7, "asymmetry": 0.66}, "Br1": {"Vzz_1e21_V_per_m2": -20.4, "asymmetry": 0.0, "Vzz_axis": "along c", "isotope": "79Br", "quadrupole_coupling_size_MHz": 152, "highest_NQR_line_MHz": 76.2}, "Br2": {"Vzz_1e21_V_per_m2": 17.8, "asymmetry": 0.06, "Vzz_axis": "towards a neighbouring Sn", "isotope": "79Br", "quadrupole_coupling_size_MHz": 133, "highest_NQR_line_MHz": 66.6}}}, "ground_state": {"method": "r²SCAN+rVV10", "program": "dft", "energy_above_hull_meV_per_atom": 0, "magnetic_order": "none"}, "notes_on_the_results": {"notes": ["By Löwdin's projections, Br1's p orbital along the axis of Vzz holds 1.95 electrons, and the two across it 1.72 each on average; Br2's p orbital along the axis of Vzz holds 1.68 electrons, and the two across it 1.88 each on average. These counts move charge from anions to cations, so they compare only between sites with like neighbours, and to about 0.03 electron. In our tests such counts followed large changes of a gradient, but not always those of about 10%."]}, "run_times": {"this_property": ["r²SCAN+rVV10 single point with electric field gradients (16 atoms, 75 k-points): 19 s on 4 vCPUs (AMD EPYC).", "r²SCAN+rVV10 single point (16 atoms, 75 k-points): 30 s on 4 vCPUs (AMD EPYC).", "Together these used 3.3 vCPU-minutes."]}}